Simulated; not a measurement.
{"formula": "Rb2Ti(PO4)2", "space_group": "P-3", "property": "orbital make-up of the electronic states", "method": {"name": "r²SCAN, with Löwdin's projections of the states", "program": "our DFT code", "known_error": "In our tests on 61 crystals, our DFT code and VASP agreed within 0.05 eV on a centre and 1 point on a share nine times in ten, but another choice of orbitals often changes a share by 10 to 60% of itself, and typically moves a centre by 0.1 eV, or by 0.3 for an early metal's d and 0.7 for a metal's p."}, "notes": ["Our DFT code projects the states on free atoms' orbitals, made orthogonal by Löwdin's method, and our own script averages over energy, so counts and shares are approximate.", "A shell's centre is the mean energy of the middle 80% of its filled states, over all its element's atoms, and its marks are the means around their 10% and 90% points. Its count includes its share of the bonds, so a formally empty shell has one too.", "What a shell has below the lowest energy that is counted, as in the 2s bands of N, O and F, is left out, so its count can be short.", "Energies are from the valence-band top, and states are counted down to −12 eV, or −17 for Rb 4p. A shell may have gaps between its marks, so its centre is a mean and needn't be a level. Weight in a distant band can pull a mark far out, and the centre too.", "The shares of the highest filled and the lowest empty state are means over any states that are degenerate with them. Those within 0.3 eV can differ, since a flatter band nearby can outweigh that state.", "The rest of the states lies in shells that aren't named, such as most elements' outer s, or in no orbital, as between the atoms. Most metals' empty p shells aren't projected on, so their neighbours' counts and shares take in part of that weight.", "These states are calculated without spin–orbit coupling, which would split Rb 4p.", "The remaining notes are on the crystal's structure and ground state.", "In a wide-gap oxide of Ti, V, Nb, Ta, Mo or W, the gap in r²SCAN is typically 0 to 15% below the measured edge of absorption, by our tests."], "structure": {"cell": {"a": 5.114, "c": 9.168}, "sites": [["Rb", "2d", "1/3", "2/3", 0.3479], ["Ti", "1a", 0, 0, 0], ["P", "2d", "1/3", "2/3", 0.8222], ["O", "2d", "1/3", "2/3", 0.6568], ["O", "6g", 0.0988, 0.3496, 0.8782]], "relaxed_in": "r²SCAN", "starting_structure": "a calculated one, made by putting other elements into a structure from the Materials Project or the Crystallography Open Database and relaxing it with the learned potential PET-OMat"}, "values": {"filled_shells": {"Rb 4p": {"electrons_per_atom": 6.0, "centre_eV": -8.59, "lower_mark_eV": -8.7, "upper_mark_eV": -8.2}, "Ti 3d": {"electrons_per_atom": 1.9, "centre_eV": -3.77, "lower_mark_eV": -7.1, "upper_mark_eV": -1.0}, "P 3p": {"electrons_per_atom": 1.0, "centre_eV": -4.76, "lower_mark_eV": -6.4, "upper_mark_eV": -2.1}, "O 2p": {"electrons_per_atom": 5.0, "centre_eV": -2.48, "lower_mark_eV": -6.1, "upper_mark_eV": -0.2}}, "shares_within_0.3_eV_of_the_valence_band_top_percent": {"O 2p": 97, "Ti 3d": 1, "the rest": 2}, "shares_within_0.3_eV_of_the_conduction_band_bottom_percent": {"Ti 3d": 82, "O 2p": 12, "P 3p": 2, "the rest": 4}, "shares_of_the_highest_filled_state_percent": {"O 2p": 98, "Ti 3d": 1, "the rest": 1}, "shares_of_the_lowest_empty_state_percent": {"Ti 3d": 82, "O 2p": 9, "P 3p": 5, "the rest": 4}}, "ground_state": {"method": "r²SCAN", "program": "our DFT code", "energy_above_hull_meV_per_atom": 1, "magnetic_order": "none"}, "notes_on_the_results": {"notes": ["The highest energy at which Rb 4p holds most of the states is −8.44 eV, and the next band begins 0.25 eV above that."]}, "run_times": {"this_property": ["Our DFT code, r²SCAN single point with density of states (13 atoms, 108 k-points, 1,014-point k-mesh for the density of states): 36 s on 16 vCPUs (Intel Xeon)."]}}